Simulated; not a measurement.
{"material": "amorphous Sb₅₉Sn₆Se₃₅", "family": "selector and phase-change alloys", "design": {"base": "Sb", "second": "Sn", "second_percent": 6, "third": "Se", "third_percent": 35, "fourth": null, "fourth_percent": 0}, "nominal_atomic_percent": {"Sb": 59.0, "Se": 35.0, "Sn": 6.0}, "method": "One cell of this glass, which learned potentials quenched from the melt and DFT then relaxed. One cell's values scatter about the glass's. The melts were cooled under a load, which was chosen to bring six trial glasses near their measured densities. So fast a quench leaves more disorder than a real glass has, and the composition may really crystallise or unmix. VASP then calculated the cells in r²SCAN+rVV10 at one k-point, without spin. A learned potential proposes how the ions follow a strain or a field, and directions in which it slides are pinned. That can leave one cell's modulus a fifth too high. The moduli are Voigt's averages, an upper bound. Neighbours are counted within 0.4 Å of the sum of their covalent radii but not across four-membered rings, and their means are over the atoms. The mean bond length averages each kind of bond's median. The formation energy is from the elements' crystals and molecules, with no correction. The electrons' responses are plain r²SCAN's. The spectrum is of independent electrons on a finer mesh, with the empty bands raised by HSE06's shift. Tauc's line is fitted where α is 100,000 to 400,000 per cm. The index is at 1550 nm, from that spectrum alone. The index leaves out the defects' absorption, below the Tauc gap or under 0.25 eV in r²SCAN. A nearly gapless cell's index can be a fifth from the others'.", "check_against_measurements": {"summary": "Against measurements on chalcogenide films and glasses, this method's mean error, and its root-mean-square error in a change, were: density 3% low and 4% (32 cases, and 1 with no value); Young's modulus 14% low and 20% (32 cases); index 7% high and 11% (18 cases); dielectric constant κ 4% high and 24% (8 cases, and 2 with no value); Tauc gap 22% low and 29% (27 cases). Over amorphous materials of all sorts, they were 1% high and 2% for 50 bond lengths, and 1% high and 13% for 53 coordination numbers. Between like materials the Tauc gap did no better than predicting no change. There were too few cases to judge dielectric constant κ. No formation energy or thermal conductivity was compared.", "properties": {"density": {"bar": "met", "least_change_taken_as_resolved": "10%"}, "Young's modulus": {"bar": "missed, with an error in a change of 20%, against a bar of 13% and 44% for predicting no change", "least_change_taken_as_resolved": "22%"}, "refractive index": {"bar": "missed, with an error in a change of 11%, against a bar of 3.5% and 22% for predicting no change", "least_change_taken_as_resolved": "13%"}, "mean bond length": {"bar": "missed, with an error in a change of 2.7% among films, against a bar of 2% and 22% for predicting no change", "least_change_taken_as_resolved": "4%"}, "mean coordination number": {"bar": "missed, with an error in a change of 13% (15% among films), against a bar of 10% and 69% for predicting no change", "least_change_taken_as_resolved": "17%"}}, "failed": {"Tauc gap, between like materials": "an error in a change of 29%, against a bar of 9% and 24% for predicting no change"}}, "atoms_in_the_cell": {"Sb": 58, "Se": 34, "Sn": 6}, "density_g_per_cm3": 5.848, "youngs_modulus_gpa": 29.729, "mean_coordination": 2.98, "mean_bond_length_angstrom": 2.805, "formation_energy_ev_per_atom": -0.063, "bulk_modulus_gpa": 22.947, "shear_modulus_gpa": 11.576, "failures": [], "structure_from_the_learned_potential": {"cubic_cell_side_angstrom": 14.182, "positions_angstrom": {"Sb": [[11.125, 12.616, 13.891], [8.708, 13.663, 12.698], [1.9, 8.263, 6.974], [0.772, 3.069, 2.992], [8.892, 7.408, 4.962], [2.974, 1.665, 11.297], [8.795, 3.113, 11.081], [3.597, 0.817, 0.548], [6.893, 13.61, 1.455], [14.163, 13.106, 12.261], [6.142, 6.573, 1.724], [2.438, 5.236, 10.859], [9.543, 1.342, 3.337], [8.796, 1.177, 7.545], [10.606, 8.402, 2.84], [13.814, 4.329, 7.217], [3.658, 3.264, 6.172], [10.019, 6.564, 13.371], [1.963, 9.104, 11.151], [2.13, 8.558, 1.815], [4.304, 10.346, 2.359], [9.05, 9.275, 7.145], [13.064, 6.667, 4.063], [4.5, 9.194, 5.93], [11.181, 4.483, 10.161], [6.979, 1.198, 5.292], [5.41, 5.168, 7.586], [10.792, 10.853, 10.244], [6.435, 12.77, 4.273], [1.338, 5.2, 4.978], [8.482, 9.566, 1.101], [2.946, 1.14, 3.346], [10.345, 13.962, 10.349], [12.628, 10.565, 3.506], [6.807, 8.901, 3.372], [7.61, 2.289, 1.427], [3.49, 6.213, 2.901], [5.734, 10.895, 14.09], [6.584, 2.201, 9.072], [12.923, 8.132, 8.135], [11.961, 4.521, 2.495], [10.899, 7.703, 10.234], [6.277, 12.27, 9.274], [1.059, 9.503, 4.431], [13.348, 7.394, 11.832], [2.649, 11.985, 4.187], [8.986, 11.352, 4.831], [12.254, 4.844, 12.817], [2.766, 7.366, 13.24], [9.68, 2.049, 13.599], [13.338, 2.389, 9.972], [5.508, 8.03, 13.422], [12.289, 8.465, 0.157], [4.629, 3.567, 0.436], [3.851, 12.394, 12.414], [7.55, 5.408, 12.286], [0.707, 1.027, 0.099], [9.385, 12.139, 1.936]], "Se": [[7.727, 6.576, 10.016], [10.59, 13.307, 5.469], [4.714, 3.231, 3.768], [7.782, 4.272, 6.975], [0.981, 13.333, 2.163], [8.594, 12.815, 8.167], [4.974, 1.06, 7.014], [13.829, 6.561, 1.375], [0.168, 12.502, 6.219], [10.575, 10.285, 12.817], [3.906, 10.766, 10.31], [6.315, 9.395, 7.819], [2.777, 3.13, 9.138], [6.011, 0.296, 10.793], [1.355, 13.905, 10.171], [13.482, 1.768, 4.859], [0.153, 5.78, 9.373], [2.348, 4.73, 0.983], [11.872, 5.968, 6.64], [11.603, 0.905, 1.768], [1.752, 11.165, 13.23], [12.203, 1.03, 11.871], [0.992, 3.066, 12.374], [13.575, 10.57, 1.073], [3.914, 11.881, 6.571], [5.343, 6.583, 5.425], [10.291, 3.544, 4.517], [13.402, 10.603, 9.892], [4.758, 3.869, 12.033], [9.694, 5.818, 1.71], [3.458, 7.307, 9.424], [7.544, 10.851, 11.051], [11.707, 9.666, 6.346], [12.342, 0.961, 7.994]], "Sn": [[12.026, 12.201, 7.611], [7.66, 4.667, 4.287], [0.702, 0.868, 7.058], [12.914, 13.602, 3.638], [5.947, 8.571, 10.436], [1.786, 11.144, 8.143]]}}, "structure_relaxed_by_dft": {"cubic_cell_side_angstrom": 14.374, "positions_angstrom": {"Sb": [[11.323, 12.844, 14.205], [8.942, 13.808, 12.953], [1.754, 8.646, 6.898], [0.654, 3.144, 3.105], [9.094, 7.518, 5.036], [2.957, 1.679, 11.376], [9.125, 2.621, 10.959], [3.572, 0.809, 0.612], [6.967, 13.598, 1.602], [0.014, 13.258, 12.381], [6.206, 6.63, 1.788], [2.502, 5.313, 10.888], [9.522, 1.425, 3.42], [8.745, 1.205, 7.508], [10.767, 8.614, 2.937], [14.048, 4.441, 7.322], [3.689, 3.38, 6.183], [10.047, 6.84, 13.574], [2.208, 9.218, 11.374], [2.226, 8.666, 1.271], [4.388, 10.394, 2.183], [9.264, 9.402, 7.19], [13.09, 6.656, 4.15], [4.525, 9.5, 6.127], [11.24, 4.421, 10.25], [6.851, 1.032, 5.321], [5.434, 5.244, 7.681], [10.996, 10.79, 10.551], [6.685, 12.645, 4.466], [1.299, 5.281, 5.002], [8.591, 9.744, 1.161], [2.775, 1.148, 3.38], [10.526, 0.028, 10.586], [12.948, 10.683, 3.692], [6.876, 8.967, 3.434], [7.569, 2.209, 1.396], [3.435, 6.448, 2.724], [5.892, 11.222, 14.288], [6.608, 2.156, 9.21], [13.201, 8.416, 8.344], [11.856, 4.551, 2.598], [11.096, 7.852, 10.436], [6.538, 12.301, 9.291], [1.271, 9.642, 4.26], [13.489, 7.406, 12.06], [2.814, 12.126, 4.048], [9.409, 11.503, 4.985], [12.152, 4.95, 12.938], [3.278, 7.39, 13.305], [9.699, 2.067, 13.833], [13.471, 2.508, 10.142], [6.038, 8.105, 13.6], [12.575, 8.413, 0.334], [4.659, 3.549, 0.324], [3.945, 12.646, 12.517], [7.488, 5.628, 12.657], [0.722, 0.987, 0.008], [9.53, 12.317, 2.017]], "Se": [[7.756, 6.364, 10.245], [10.811, 13.631, 5.655], [4.843, 3.387, 3.88], [7.725, 4.216, 6.97], [1.03, 13.571, 2.389], [8.841, 13.098, 8.372], [4.884, 1.115, 7.082], [14.108, 6.624, 1.478], [0.175, 12.745, 6.392], [10.896, 10.489, 13.097], [4.098, 10.895, 10.511], [6.453, 9.34, 7.907], [2.687, 3.177, 9.226], [6.096, 0.124, 10.799], [1.246, 14.138, 10.263], [13.567, 1.784, 4.933], [0.158, 5.878, 9.552], [2.409, 4.749, 0.95], [12.045, 5.938, 6.696], [11.55, 1.008, 1.814], [1.892, 11.335, 13.391], [12.454, 1.092, 12.13], [1.035, 2.988, 12.61], [13.613, 10.727, 1.164], [4.019, 12.068, 6.68], [5.279, 6.672, 5.528], [10.249, 3.659, 4.518], [13.698, 10.588, 9.971], [4.826, 3.816, 12.114], [9.732, 6.017, 1.731], [3.615, 7.325, 9.586], [7.852, 10.876, 11.056], [11.904, 9.952, 6.59], [12.434, 1.217, 8.082]], "Sn": [[12.264, 12.605, 7.887], [7.27, 4.972, 4.371], [0.631, 0.97, 7.142], [12.898, 13.815, 3.693], [6.159, 8.594, 10.541], [1.818, 11.403, 8.163]]}}, "run_times": ["melt and quench on a learned NEP in LAMMPS, and an anneal on PET-MAD-S 1.6, 6 runs (98 to 102 atoms): 827 to 1,323 s each on 4 vCPUs (AMD EPYC, Intel Xeon).", "r²SCAN+rVV10 relaxation in VASP, 6 runs (98 to 102 atoms): 486 to 1,759 s each on 16 vCPUs (AMD EPYC, Intel Xeon).", "r²SCAN response to a field in VASP (98 atoms): 3,533 s on 16 vCPUs (AMD EPYC).", "r²SCAN+rVV10 force constants in VASP (98 atoms): 652 s on 16 vCPUs (AMD EPYC).", "r²SCAN+rVV10 elastic constants in VASP, 6 runs (98 to 102 atoms): 691 to 1,404 s each on 16 vCPUs (AMD EPYC, Intel Xeon).", "HSE06 levels in VASP, 4 runs (98 to 102 atoms): 233 to 308 s each on 16 vCPUs (AMD EPYC).", "r²SCAN optical spectrum in VASP, 4 runs (98 to 102 atoms): 434 to 625 s each on 16 vCPUs (AMD EPYC).", "r²SCAN response to a field in VASP, with no result, 3 runs: 92 to 13,082 s each on 16 vCPUs (AMD EPYC)."]}